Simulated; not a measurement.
{"formula": "LiGeNbO5", "space_group": "Pnma", "property": "electric field gradients and quadrupole couplings", "method": {"name": "r²SCAN", "program": "dft", "known_error": "In our tests on 74 crystals, 83 quadrupole couplings of various elements lay typically 10% from the measured ones, and within 25% four times in five, though small ones can be far off."}, "notes": ["The gradients are for atoms at rest. Vzz is the tensor's principal value of largest size. A coupling is the size of eQVzz/h, for the isotope's tabulated quadrupole moment Q (Stone, IAEA, INDC(NDS)-0833, 2021). A site's number counts its element's sites in the structure's order.", "The remaining notes are on the crystal's structure and ground state.", "In a wide-gap oxide of Ti, V, Nb, Ta, Mo or W, the gap in r²SCAN is typically 0 to 15% below the measured edge of absorption, by our tests."], "structure": {"cell": {"a": 7.77, "b": 6.713, "c": 7.519}, "sites": [["Li", "4a", 0, 0, 0], ["Ge", "4c", 0.1304, 0.25, 0.3671], ["Nb", "4c", 0.3381, 0.25, 0.7729], ["O", "4c", 0.1148, 0.25, 0.8369], ["O", "4c", 0.3152, 0.25, 0.4997], ["O", "4c", 0.444, 0.25, 0.0008], ["O", "8d", 0.1245, 0.0399, 0.232]], "relaxed_in": "r²SCAN", "starting_structure": "a measured one from the Crystallography Open Database"}, "values": {"sites": {"Li": {"Vzz_1e21_V_per_m2": -0.154, "asymmetry": 0.44, "isotope": "7Li", "quadrupole_coupling_size_MHz": 0.149, "highest_NQR_line_MHz": 0.077}, "Ge": {"Vzz_1e21_V_per_m2": 2.63, "asymmetry": 0.09, "isotope": "73Ge", "quadrupole_coupling_size_MHz": 12.5, "highest_NQR_line_MHz": 2.08}, "Nb": {"Vzz_1e21_V_per_m2": 4.41, "asymmetry": 0.31, "Vzz_axis": "at 23° to its shortest bond (to O)", "isotope": "93Nb", "quadrupole_coupling_size_MHz": 34.1, "highest_NQR_line_MHz": 5.64}, "O1": {"Vzz_1e21_V_per_m2": -0.96, "asymmetry": 0.45, "isotope": "17O", "quadrupole_coupling_size_MHz": 0.594, "highest_NQR_line_MHz": 0.172}, "O2": {"Vzz_1e21_V_per_m2": 9.63, "asymmetry": 0.16, "isotope": "17O", "quadrupole_coupling_size_MHz": 5.96, "highest_NQR_line_MHz": 1.78}, "O3": {"Vzz_1e21_V_per_m2": 7.79, "asymmetry": 0.12, "isotope": "17O", "quadrupole_coupling_size_MHz": 4.82, "highest_NQR_line_MHz": 1.44}, "O4": {"Vzz_1e21_V_per_m2": 9.57, "asymmetry": 0.2, "isotope": "17O", "quadrupole_coupling_size_MHz": 5.92, "highest_NQR_line_MHz": 1.76}}}, "ground_state": {"method": "r²SCAN", "program": "dft", "energy_above_hull_meV_per_atom": 5, "magnetic_order": "none"}, "notes_on_the_results": {"notes": ["By Löwdin's projections, Nb's d orbitals hold 3.01 electrons, and dxy + dx²−y² − (dxz + dyz)/2 − dz² is −0.06, with z along the axis of Vzz. These counts move charge from anions to cations, so they compare only between sites with like neighbours, and to about 0.03 electron. A positive imbalance makes Vzz more positive, but uneven p orbitals, which aren't counted, often outweigh it."]}, "run_times": {"this_property": ["r²SCAN single point with electric field gradients (32 atoms, 96 k-points): 12 s on 16 vCPUs (AMD EPYC).", "r²SCAN single point (32 atoms, 96 k-points): 19 s on 16 vCPUs (AMD EPYC).", "Together these used 8.3 vCPU-minutes."]}}